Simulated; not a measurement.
{"formula": "La2Pt4Zn3Ge", "space_group": "P-4m2", "property": "relaxed structure and formation energy", "method": {"name": "r²SCAN", "program": "our DFT code", "known_error": "On alloys and other crystals with few anions or none in our tests, it missed measured formation enthalpies by 0.05 eV per atom and volumes by 1.5% on average. Its competing phases and elements may have used any of our builds. Put on one zero, their energies agreed within 0.13 meV per atom in nine of ten, but about one magnetic run in fifty ended in another state."}, "notes": ["A learned potential took the relaxation's first steps, and DFT finished it. No distortion of lower symmetry was looked for, except any that an order of spins or orbitals brings, so the crystal may be unstable against one.", "The values with spin–orbit coupling rest on a further run, with no atom moved. All the others leave it out. In our tests on six compounds, our DFT code and VASP differed by 0.01 eV per atom on average in the coupling's effect on the formation energy.", "The hull is built from a list of measured and predicted phases of these elements, in the same method. Most of those were relaxed by a learned potential and then loosely by DFT, which in a few left the potential's cell as it was.", "In our tests the cohesive energies of 22 transition metals missed by 0.4 eV per atom on average, and a compound carries its elements' errors in proportion.", "The states at the Fermi level are averaged over about 0.1 eV.", "A label such as Pt1 counts that element's sites, in the structure's order.", "The formation energy is relative to double hcp La, fcc Pt, hcp Zn and diamond Ge.", "Our list of phases has no other structure of this formula, so none was compared."], "caution": "Some of these results are doubtful; see the notes after them.", "values": {"formation_energy_eV_per_atom": -0.908, "energy_above_hull_meV_per_atom": 40, "cohesive_energy_eV_per_atom": 4.8, "band_gap_eV": 0.0, "states_at_fermi_level_per_eV_per_atom": 0.48, "unenhanced_sommerfeld_coefficient_mJ_per_K2_per_mol_of_atoms": 1.14, "density_g_per_cm3": 11.33, "volume_Å3_per_atom": 19.44, "magnetic_order": "none", "formation_energy_with_spin_orbit_eV_per_atom": -0.883, "band_gap_with_spin_orbit_eV": 0.0, "states_at_fermi_level_with_spin_orbit_per_eV_per_atom": 0.51, "dimensions_of_bonding": 3, "is_polar": false, "nearest_neighbours_Å": {"Pt–Zn": 2.49, "Pt–Ge": 2.52, "La–Pt": 3.23}, "neighbours": {"La": "8 Pt (4 at 3.23 and 4 at 3.45 Å), 7 Zn (4 at 3.36, 2 at 3.37 and 1 at 3.53 Å) and 2 Ge at 3.37 Å", "Pt1 and Pt2": "4 Zn at 2.54 Å, 4 Pt at 3.17 Å and 4 La at 3.23 Å", "Pt3": "3 Zn (1 at 2.49 and 2 at 2.52 Å), 2 Ge at 2.52 Å and 4 La at 3.45 Å", "Zn1": "4 Pt at 2.52 Å, 4 Ge at 3.17 Å and 4 La at 3.37 Å", "Zn2": "5 Pt (1 at 2.49 and 4 at 2.54 Å) and 5 La (4 at 3.36 and 1 at 3.53 Å)", "Ge": "4 Pt at 2.52 Å, 4 Zn at 3.17 Å and 4 La at 3.37 Å"}, "shortest_distances_of_other_pairs_Å": {"Zn–Zn": 3.98}, "lowest_mixture_of_other_formulas": [{"formula": "LaPt3Zn2", "space_group": "P6/mmm", "share_of_atoms": 0.436, "formation_energy_eV_per_atom": -0.927, "structure_is_by_analogy": true}, {"formula": "LaPt2Zn4", "space_group": "P4_2/mnm", "share_of_atoms": 0.255, "formation_energy_eV_per_atom": -0.74, "structure_is_from": "Alexandria"}, {"formula": "LaPtGe", "space_group": "I4_1md", "share_of_atoms": 0.218, "formation_energy_eV_per_atom": -1.206, "structure_is_from": "the Materials Project"}, {"formula": "La2Pt4ZnGe3", "space_group": "P-4m2", "share_of_atoms": 0.091, "formation_energy_eV_per_atom": -1.016, "structure_is_from": "Alexandria"}], "energy_above_that_mixture_meV_per_atom": 40}, "structure": {"cell": {"a": 4.48, "c": 9.687}, "sites": [["La", "2g", 0, 0.5, 0.2406], ["Pt", "1a", 0, 0, 0], ["Pt", "1b", 0.5, 0.5, 0], ["Pt", "2g", 0, 0.5, 0.6191], ["Zn", "1c", 0.5, 0.5, 0.5], ["Zn", "2g", 0, 0.5, 0.8757], ["Ge", "1d", 0, 0, 0.5]], "relaxed_in": "r²SCAN", "before_relaxation": {"source": "a calculated one from the Alexandria database", "space_group": "P-4m2", "cell": {"a": 4.541, "c": 9.667}, "sites": [["La", "2g", 0, 0.5, 0.2387], ["Pt", "1a", 0, 0, 0], ["Pt", "1b", 0.5, 0.5, 0], ["Pt", "2g", 0, 0.5, 0.617], ["Zn", "1c", 0.5, 0.5, 0.5], ["Zn", "2g", 0, 0.5, 0.8754], ["Ge", "1d", 0, 0, 0.5]]}}, "notes_on_the_results": {"notes": ["In a separate calculation of its elastic constants at 0 K, a strain lowered the structure's energy, so it came out mechanically unstable. These values are for it undistorted.", "No lower state came from starting with parallel or opposed spins. The first, coarse run had moments, which died in the relaxation."]}, "run_times": {"relaxation_and_ground_state": ["The learned potential PET-MAD, first guess at the structure, which DFT may not use (10 atoms): 11 s on 4 vCPUs (AMD EPYC).", "Our DFT code, r²SCAN single point, 9 runs (10 atoms): from 12 s (192 k-points, light settings) to 27 s (192 k-points, spin-polarised, light settings) on 4 vCPUs (AMD EPYC), summing to 2.9 min.", "Our DFT code, r²SCAN single point, 3 runs (20 atoms, spin-polarised, light settings): from 17 s (98 k-points) to 34 s (128 k-points) on 16 vCPUs (AMD EPYC), summing to 69 s.", "Our DFT code, r²SCAN relaxation, 2 runs (10 atoms, 196 k-points, spin-polarised, 8 steps): 29 to 32 s each on 16 vCPUs (AMD EPYC).", "Our DFT code, r²SCAN single point with band energies (10 atoms, 216 k-points, bands at 126 k-points): 12 s on 16 vCPUs (AMD EPYC).", "Our DFT code, r²SCAN single point with density of states (10 atoms, 147 k-points, 1,176-point k-mesh for the density of states): 14 s on 16 vCPUs (AMD EPYC).", "Our DFT code, r²SCAN+SOC single point with density of states (10 atoms, 147 k-points, 1,176-point k-mesh for the density of states): 38 s on 16 vCPUs (AMD EPYC).", "Together these used 64 vCPU-minutes."]}}